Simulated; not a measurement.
{"formula": "LiPtIn2", "space_group": "Fm-3m", "property": "Bader charges", "method": {"name": "r²SCAN, with Bader's analysis of the density", "program": "our DFT code", "known_error": "In our tests on over 100 crystals, our DFT code's and VASP's mean charges of an element differed by 0.01 e in the median, and by about 0.3 e at most, in perchlorates, where our DFT code's match a calculation with all the electrons."}, "notes": ["A Bader charge is not an oxidation state: in a salt it's usually smaller, and in an alloy it also counts how the atoms share the space.", "Our own script averages the atoms' charges, and gives any maximum of the density on a bond between two like atoms of a non-metal or metalloid to those atoms.", "Electrons between the atoms, as in an electride, count as an atom's unless the density has a maximum there.", "The values leave out spin–orbit coupling."], "structure": {"cell": {"a": 6.542}, "sites": [["Li", "4a", 0, 0, 0], ["Pt", "4b", 0.5, 0.5, 0.5], ["In", "8c", 0.25, 0.25, 0.25]], "relaxed_in": "r²SCAN", "starting_structure": "a calculated one from the Materials Project"}, "values": {"mean_charges_e": {"Li": 0.86, "Pt": -1.54, "In": 0.34}, "mean_basin_volumes_Å3": {"Li": 3.5, "Pt": 26.0, "In": 20.3}}, "ground_state": {"method": "r²SCAN", "program": "our DFT code", "energy_above_hull_meV_per_atom": 21, "magnetic_order": "none"}, "run_times": {"this_property": ["Our DFT code, r²SCAN single point with Bader charges (4 atoms, 15×15×15 k-mesh): 11 s on 4 vCPUs (AMD EPYC)."]}}